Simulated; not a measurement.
{"formula": "Li2AgI3", "space_group": "Cc", "property": "spin–orbit splittings at the band edges", "method": {"name": "r²SCAN with spin–orbit coupling", "program": "dft", "known_error": "In our tests on 11 semiconductors with no atom heavier than tellurium, r²SCAN's split-off energies were typically 5% under the measured ones (in Carrier and Wei, arXiv:cond-mat/0403409), while its gaps are usually too narrow, and its spin splittings have had only one test against measurement (Sakano et al., arXiv:1205.3005)."}, "notes": ["The bands, and so the gap, were made self-consistent with spin–orbit coupling, with no atom moved.", "The remaining notes are on the crystal's structure and ground state.", "r²SCAN+rVV10 puts Cu's and Ag's filled d levels too high, so such a compound's gap is typically 1 to 2 eV too narrow, and can close.", "With spin–orbit coupling a gap in r²SCAN+rVV10 is usually too narrow, so it needn't be nearer the real one than the gap without."], "structure": {"cell": {"a": 7.826, "b": 13.567, "c": 7.848, "beta": 109.5}, "sites": [["Li", "4a", 0, 0.0825, 0], ["Li", "4a", 0.0029, 0.2489, 0.5003], ["Ag", "4a", 0.0027, 0.4144, 0.0022], ["I", "4a", 0.3715, 0.0874, 0.1191], ["I", "4a", 0.374, 0.2557, 0.6299], ["I", "4a", 0.3864, 0.4165, 0.1298]], "relaxed_in": "r²SCAN+rVV10", "starting_structure": "a calculated one from the Alexandria database"}, "values": {"r²SCAN_gap_without_the_coupling_eV": 3.54, "r²SCAN_gap_with_the_coupling_eV": 3.33, "valence_top_at": "Γ", "conduction_bottom_at": "Γ", "valence_spin_splitting_meV": 0, "valence_spin_splitting_coefficient_α_eV_Å": 0.06, "conduction_spin_splitting_meV": 0, "conduction_spin_splitting_coefficient_α_eV_Å": "under 0.05"}, "ground_state": {"method": "r²SCAN+rVV10", "program": "dft", "energy_above_hull_meV_per_atom": 10, "magnetic_order": "none"}, "notes_on_the_results": {"notes": ["Without the coupling, the valence edge at Γ has three levels within 84 meV. With it, the second pair of levels there lies 39 meV lower than the first, and the third 524 meV lower. The closest fit to one threefold level has a split-off energy of 501 meV. That doesn't count as a value, since without the coupling another level lies 433 meV lower, and the coupling here may be strong enough to mingle the two.", "Without the coupling, the conduction edge isn't a threefold level that lies clear of the other bands, so it gets no split-off energy.", "Spins at the valence edge: the band's two branches lie within 1 meV of each other. Near Γ they part by 2αk, with a linear coefficient α of 0.06 eV Å along [1 0 3], under 0.05 along [0 1 0], and next to nothing at right angles to both. The spins mix Rashba's pattern with Dresselhaus's. Their component along any one axis makes up at most 73% of their squared length, with each direction of k weighted by its splitting squared. But the spin–orbit field that splits the branches keeps less to one axis than the spins do, since they follow it more fully along some axes than along others. The field's share, which is the largest α² over the sum of α² along α's three principal axes, is 65%, and counts as the overall share. Rashba's pattern makes up 46% of the spins' squared length, with the same weights.", "Spins at the conduction edge: the band's two branches lie within 1 meV of each other. Near Γ they have no splitting that is linear in k, or one with a coefficient under 0.05 eV Å. The fit gives about 0.022, which is too small to be resolved here."]}, "run_times": {"this_property": ["r²SCAN single point, 2 runs (12 atoms): 13 s (3×3×3 k-mesh) and 60 s (108 k-points) on 4 vCPUs (Intel Xeon).", "r²SCAN single point with band energies (12 atoms, 3×3×3 k-mesh, bands at 80 k-points): 17 s on 16 vCPUs (Intel Xeon).", "r²SCAN single point with band energies (12 atoms, 3×3×3 k-mesh, bands at 19 k-points): 37 s on 4 vCPUs (Intel Xeon).", "r²SCAN+SOC single point with band energies (12 atoms, 3×3×3 k-mesh, with a search for the band edges over many further k-points): 2.2 min on 16 vCPUs (Intel Xeon).", "Together these used 47 vCPU-minutes."]}}